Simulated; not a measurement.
{"formula": "C8H12CuN6O6", "space_group": "P-1", "property": "band gap", "method": {"name": "HSE06, without phonons or spin–orbit coupling", "program": "dft", "known_error": "In our tests on nine magnetic oxides of copper, HSE06's gap was always wider than the measured one, by 1.4 eV on average."}, "notes": ["Excitations within a partly filled d shell can absorb light far below this gap.", "Coordinates of k are in the reciprocal axes of the conventional cell.", "The remaining notes are on the crystal's structure and ground state.", "r²SCAN+rVV10 can choose the wrong magnetic order, or give one to a crystal that really has none."], "caution": "The crystal's structure or ground state is in some doubt; see the notes after the results.", "values": {"band_gap_eV": 3.19, "gap_type": "direct", "valence_top_at": "zone-boundary point k = (0.5, 0.5, 0)", "conduction_bottom_at": "zone-boundary point k = (0.5, 0.5, 0)", "least_direct_gap_eV": 3.19, "sizes_of_the_largest_moments_within_atomic_spheres_μB": {"Cu": 0.71}}, "structure": {"cell": {"a": 5.032, "b": 6.765, "c": 9.776, "alpha": 75.54, "beta": 82.21, "gamma": 79.06}, "sites": [["Cu", "1a", 0, 0, 0], ["C", "2i", 0.0335, 0.4274, 0.293], ["C", "2i", 0.0546, 0.6271, 0.2095], ["C", "2i", 0.2199, 0.7619, 0.2418], ["C", "2i", 0.4876, 0.8125, 0.4069], ["O", "2i", 0.252, 0.388, 0.9326], ["O", "2i", 0.3534, 0.6779, 0.3552], ["O", "2i", 0.3784, 0.7963, 0.8757], ["N", "2i", 0.008, 0.2634, 0.3597], ["N", "2i", 0.0924, 0.2879, 0.8994], ["N", "2i", 0.2168, 0.9435, 0.1608], ["H", "2i", 0.3315, 0.0368, 0.1852], ["H", "2i", 0.3077, 0.6834, 0.8561], ["H", "2i", 0.3342, 0.9331, 0.4392], ["H", "2i", 0.3649, 0.1195, 0.675], ["H", "2i", 0.4129, 0.2865, 0.5028], ["H", "2i", 0.5041, 0.7284, 0.9484]], "relaxed_in": "r²SCAN+rVV10", "starting_structure": "a measured one from the Crystallography Open Database"}, "ground_state": {"method": "r²SCAN+rVV10", "program": "dft", "energy_above_hull_meV_per_atom": 362, "band_gap_eV": 1.49, "magnetic_order": "ferromagnetic", "kind_of_order_is_decided_in_this_method": false}, "notes_on_the_results": {"notes": ["Both edges belong to the majority spin.", "The valence bands are as high at the zone-boundary point k = (0.5, 0.5, 0.5), to within 0.01 eV.", "The remaining notes are on the crystal's structure and ground state.", "Its volume ends 5% smaller than in the measured structure from which it began. The calculation leaves out thermal and zero-point expansion.", "The magnetic order is undecided, since the lowest states are too close to rank with confidence.", "The gap depends on the order: in r²SCAN+rVV10 and on the same k-points, another state, with opposed spins and no net moment, has a gap that is 0.07 eV wider."]}, "run_times": {"this_property": ["HSE06 single point with band energies (33 atoms, 24 k-points, bands at 5 k-points, spin-polarised): 43 s on 16 vCPUs (AMD EPYC)."]}}